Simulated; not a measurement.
{"series": "Scattering at RuAl(110), with one point defect in a cell", "what_changes": "the defect", "about": "These values are gathered from the members' own records, and the series may have further members that aren't given here. A pair of members is compared in the methods that have both. The methods disagree on it if two put it in opposite orders, each by more than any stated margin, and it's otherwise too close to tell if one is within that margin. Signs are counted likewise. A percentage is null where the mean size is within the margin. Agreement between methods doesn't show that they're right.", "quantities": [{"quantity": "drift_lost", "methods_and_checks": ["Plane-wave PAW DFT in the DFT code gave the probabilities with which the face reflects each Bloch state at the Fermi level of a half-infinite crystal into each other one. Boltzmann's equation then gave what that costs a current along the face, with the crystal's own band velocities and one mean free path for all states. Nothing is fitted. Structures were relaxed in r²SCAN (with rVV10 under a sheet), in cells about 1 nm wide, but for steps and ordered layers. A learned potential first relaxed any defects and roughness, and annealed or melted any cover that was laid at random, which may have ordered. All methods share those structures. Faces and their endings were chosen by their geometry, and not by their energies. drift_lost is 0 for a face that keeps every electron's velocity along it, and 1 for a diffuse one, and it passes 1 where electrons are turned back. One minus it is the specularity that gives a thick film the same resistivity under Fuchs' boundary condition on this crystal's own Fermi surface. That isn't the one that the free-electron formula would fit, nor the share that keeps its wavevector. The added resistivity times the thickness is for one such face on a film that is much thicker than the mean free path, and doesn't depend on that path. Both are means over the current's directions in the face, unless one is named. A point defect's cross-section is the rise in drift_lost over the flat bare face's, times the area for each defect. The atoms are frozen. Left out are roughness on scales beyond the cell, any conduction by surface states or by a covering layer itself, collisions while an electron lingers at the face, and a thin film's own quantised bands. This method missed its lab check. The main method differed from 14 measured rises in resistivity of thin single-crystal films, of 6 elemental metals, by a factor of 1.8 on average (all too low), with a guessed roughness or cover and the other face diffuse. In the one magnet it was over fourfold too low. It differed from 12 measured effects of covering or roughening a face by a factor of 2.0 on average, and on differences between one metal's covers did hardly better than predicting none. Nearly all of those measurements are from one laboratory. No compound has a firm check. Earlier calculations of scattering at faces missed too. For adsorbates in eight small cells, a cutoff of 570 eV, a thicker slab and a denser self-consistent mesh each moved drift_lost by at most 1.5%, four times the summed k-points by at most 3% (but one bare face's by 7%), and a deeper and finer relaxation by at most 6%. Cells 1.5 times as wide moved it by at most 3% for four rough faces and by +13% for an oxidised one, and raised four lone adsorbates' cross-sections by 0 to 23%. A smearing of 0.2 eV can itself change a face's reflections. Quantum wave packets, in tight-binding models fitted to DFT, were run on wide unrelaxed films 4 to 10 nm thick, with a lifetime of 15 fs. Their rise over the bulk's resistivity was the following multiple of this model's for the same finite film: 1.07 to 1.4 for rough Cu(111) and Cu(100), 1.4 to 1.6 for rough Rh(111), 1.6 to 2.4 for rough Mo(100), 0.8 to 0.9 for flat Cu(111), 1.2 to 1.3 for flat Rh(111), and 1.6 to 1.9 for flat Mo(100). On flat Cu(100) they gave a rise of 2 to 4%, where this model gives under 0.5%."], "members": [{"member": "flat and bare", "r²SCAN": 0.411, "PBEsol": 0.419, "LAK": 0.408}, {"member": "one adsorbed Al in the cell", "note": "It has one in each 101 Å².", "r²SCAN": 0.537, "PBEsol": 0.549, "LAK": 0.538}, {"member": "one adsorbed C in the cell", "note": "It has one in each 101 Å².", "r²SCAN": 0.555, "PBEsol": 0.573, "LAK": 0.553}, {"member": "one adsorbed Cl in the cell", "note": "It has one in each 101 Å².", "r²SCAN": 0.52, "PBEsol": 0.522, "LAK": 0.522}, {"member": "one adsorbed Co in the cell"}, {"member": "one adsorbed F in the cell", "note": "It has one in each 101 Å².", "r²SCAN": 0.549, "PBEsol": 0.543, "LAK": 0.559}, {"member": "one adsorbed H in the cell", "note": "It has one in each 101 Å².", "r²SCAN": 0.461, "PBEsol": 0.469, "LAK": 0.466}, {"member": "one adsorbed N in the cell", "note": "It has one in each 101 Å².", "r²SCAN": 0.596, "PBEsol": 0.61, "LAK": 0.596}, {"member": "one adsorbed O in the cell", "note": "It has one in each 101 Å².", "r²SCAN": 0.59, "PBEsol": 0.602, "LAK": 0.587}, {"member": "one adsorbed Ru in the cell", "note": "It has one in each 101 Å².", "r²SCAN": 0.645, "PBEsol": 0.651, "LAK": 0.658}, {"member": "one adsorbed S in the cell", "note": "It has one in each 101 Å².", "r²SCAN": 0.603, "PBEsol": 0.612, "LAK": 0.6}, {"member": "one adsorbed Si in the cell", "note": "It has one in each 101 Å².", "r²SCAN": 0.548, "PBEsol": 0.561, "LAK": 0.547}, {"member": "one adsorbed Ta in the cell", "note": "It has one in each 101 Å².", "r²SCAN": 0.629, "PBEsol": 0.652, "LAK": 0.626}, {"member": "one adsorbed Ti in the cell", "note": "It has one in each 101 Å².", "r²SCAN": 0.6, "PBEsol": 0.622, "LAK": 0.599}, {"member": "one of its outermost Al atoms missing from the cell", "note": "It has one in each 101 Å².", "r²SCAN": 0.758, "PBEsol": 0.739, "LAK": 0.785}, {"member": "one of its outermost Ru atoms missing from the cell", "note": "It has one in each 101 Å².", "r²SCAN": 0.663, "PBEsol": 0.67, "LAK": 0.657}]}]}